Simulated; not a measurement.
{"formula": "In2GaCrCl6", "space_group": "R-3", "property": "effective masses", "method": {"name": "r²SCAN+U+rVV10 without spin–orbit coupling or phonons, as the bare bands' conductivity masses, averaged over each edge's carriers at 300 K", "program": "The DFT code and BoltzTraP2 26.3.1"}, "notes": ["A carrier's mass is the harmonic mean over directions.", "The distance to the next band is the least at one k-point, among the states within 0.1 eV of the edge.", "The masses are averaged over magnetic domains.", "Spin–orbit coupling on its heavy atoms can change the masses markedly.", "The moments are held in their order, which a real crystal may have lost at 300 K. Another order, even of nearly the same energy, can halve or double a heavy mass.", "These masses can depend strongly on the U, and with the same U two codes differed by a quarter in one of our tests. Real carriers in such a crystal may hop as small polarons, which are left out.", "The remaining notes are on the crystal's structure and ground state.", "In our tests on five chlorides and bromides, the gap in r²SCAN with a U was up to 1.5 eV too narrow.", "r²SCAN+U+rVV10 can choose the wrong magnetic order, or give one to a crystal that really has none."], "caution": "Some of these results are doubtful; see the notes after them.", "structure": {"cell": {"a": 7.622, "c": 15.493}, "sites": [["In", "6c", 0, 0, 0.2529], ["Ga", "3a", 0, 0, 0], ["Cr", "3b", 0, 0, 0.5], ["Cl", "18f", 0.0578, 0.4494, 0.2553]], "relaxed_in": "r²SCAN+U+rVV10 (U = 1 eV on Cr)", "starting_structure": "a calculated one from the Alexandria database"}, "values": {"electron_mass_mₑ": 3.0, "electron_masses_by_direction_mₑ": {"in the ab plane": 2.1, "along c": 14}, "electron_density_of_states_mass_mₑ": 5.3, "effective_density_of_conduction_states_at_300_K_per_cm3": 3.1e+20, "distance_to_the_next_conduction_band_of_its_spin_eV": 0.02, "hole_mass_mₑ": 2.0, "hole_masses_by_direction_mₑ": {"in the ab plane": 2.8, "along c": 1.2}, "hole_density_of_states_mass_mₑ": 2.2, "effective_density_of_valence_states_at_300_K_per_cm3": 8.3e+19, "distance_to_the_next_valence_band_of_its_spin_eV": 0.08}, "ground_state": {"method": "r²SCAN+U+rVV10", "program": "dft", "energy_above_hull_meV_per_atom": 78, "magnetic_order": "antiferromagnetic"}, "notes_on_the_results": {"notes": ["The magnetic cell is twice as large as the crystal's primitive cell. That folds the bands, so the next band can be the same one, brought from another wavevector."], "on_the_method": {"known_error": "We have no test on magnets or on bands as narrow as its electrons', whose masses depend strongly on the functional and the U, and whose real carriers often hop as small polarons."}}, "run_times": {"this_property": ["r²SCAN+U+rVV10 single point with band energies, 5 runs (20 atoms, 108 k-points, spin-polarised): from 45 s (bands at 56 k-points) to 4.2 min (bands at 320 k-points) on 16 vCPUs, summing to 11 min.", "BoltzTraP2, band interpolation and Boltzmann transport (20 atoms, 12 bands, 580 irreducible k-points): 7 s on 4 vCPUs (AMD EPYC).", "Together these used 3.0 vCPU-hours."]}}